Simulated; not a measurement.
{"formula": "EuGdMg2", "space_group": "P4/mmm", "property": "optical response and colour of a metal", "method": {"name": "r²SCAN", "program": "dft", "known_error": "In our tests on 21 metals, its reflectance near 633 nm missed the measured one by 4 percentage points in the median, but by 19 to 28 in copper, TiN and AuAl₂, and in an earlier test by 38 in VN."}, "notes": ["The spectrum is that of independent particles, without local fields or spin–orbit coupling. The free electrons' damping isn't calculated, but taken as 0.1 eV. The transitions between bands are smeared by 0.1 eV, and their lifetimes, which would smooth peaks and dips, are left out.", "A reflectance is a flat surface's at normal incidence, and the colour is that of its mirror reflection in daylight. They and ε are means over polarisations. The film is free-standing and has that mean ε, and the sunlight is AM1.5G. The sphere is far smaller than the wavelength, and a value for a range is a mean over photon energy. The dip is the lowest clear local minimum from 390 to 750 nm, and its place is only rough.", "The lowest plasmon is taken as the first energy at which ε₁ rises through zero with an ε₂ under 2, or under 5 if that zero is sharp. The strongest peak of energy loss can lie far higher. Over 8 eV ε₁ often grazes zero, so the plasmon can be many eV wide, and another zero could have counted. Its energy hasn't been tested against measurement.", "The remaining notes are on the crystal's structure and ground state.", "r²SCAN puts Eu's filled 4f levels too high, which narrows the gap of a compound of divalent Eu or closes it, and its volume can be 5% too small.", "r²SCAN can choose the wrong magnetic order in a metal."], "caution": "The crystal's structure or ground state is in some doubt; see the notes after the results.", "values": {"unscreened_plasma_energy_of_free_electrons_eV": 2.34, "polarisation_of_plasmon_and_onset": "across c", "lowest_plasmon_eV": 10.49, "interband_onset_eV": null, "reflectance_percent": {"450 nm": 45, "550 nm": 46, "633 nm": 48, "650 nm": 48}, "permittivity_at_633_nm": {"ε1": -0.8, "ε2": 12}, "dip_in_reflectance": {"wavelength_nm": 460, "reflectance_percent": 44}, "interband_ε2": {"0.5 eV": 54, "0.75 eV": 32, "1 eV": 24, "1.25 eV": 21, "1.5 eV": 18, "2 eV": 12, "3 eV": 11, "5 eV": 3.4}, "plasmonic_quality_−ε1/ε2_at_633_nm": 0.06, "colour_CIELAB": {"L*": 74, "a*": 0, "b*": 1, "C*": 1}, "sunlight_absorbed_by_an_opaque_piece_percent": 47, "daylight_through_a_10_nm_film_percent": 35, "width_of_hyperbolic_range_eV": null, "absorption_of_a_small_sphere_in_water_um2_per_um3": {"400 to 700 nm": 22, "700 to 1350 nm": 7.8}, "mean_interband_ε2_from_800_to_2500_nm": 27}, "structure": {"cell": {"a": 3.897, "c": 7.972}, "sites": [["Eu", "1a", 0, 0, 0], ["Gd", "1b", 0, 0, 0.5], ["Mg", "2h", 0.5, 0.5, 0.2666]], "relaxed_in": "r²SCAN", "starting_structure": "a calculated one from the Alexandria database"}, "ground_state": {"method": "r²SCAN", "program": "dft", "energy_above_hull_meV_per_atom": 8, "magnetic_order": "antiferromagnetic"}, "notes_on_the_results": {"notes": ["The free electrons' plasma energy is 2.34 eV (2.5 across c and 2.1 along c). The plasmon is given for light polarised across c, where the crystal conducts best. That polarisation's ε₁ first rises through zero at 2.08 eV, but with an ε₂ of 12 that is too damped to count as a plasmon. The lowest zero that is sharp, or has little loss, is the plasmon at 10.49 eV.", "For light polarised across c, the ε₂ of the transitions between bands is already over 1 at 0.3 eV, the lowest energy that is looked at, so no onset is given. A clear window, in which it stays under 1 just above the plasmon, is looked for only where the plasmon lies under 5 eV.", "At 633 nm, by axis, ε is −0.56 + 13i across c and −1.3 + 12i along c. Depending on the polarisation, the reflectance runs from 42 to 54%, a contrast of 12 points.", "The absorption of a small sphere of it in water has no strong, clear peak between 0.5 and 5 eV, but rises to 127 μm² per μm³ by 5 eV. The sphere's plasmon needs ε₁ near −3.5 and a small ε₂.", "From 1.68 eV to 2.37 eV, ε₁ is negative for one polarisation and positive for another, and that is the widest of several such stretches. But to count as hyperbolic it has to be larger in size than ε₂ in both, and no such range is 0.05 eV wide. Within that stretch it comes nearest at 2.04 eV, where ε is −0.16 + 12i across c and −1.0 + 12i along c.", "These are the figures of the magnetic order that is given, and can change much with that order. The plasma energy and colour can be far off if the moments are false. Its magnetic order, with its orbitals, has less symmetry than the structure, and so adds to any difference between polarisations. Domains, or warmth, would average that part out. r²SCAN misplaces the f levels of Eu and Gd, so the transitions from or to them are unreliable.", "The order of its spins splits polarisations that the structure makes alike, so its contrast between polarisations and any hyperbolic range may owe something to that order, and aren't given as values.", "The remaining notes are on the crystal's structure and ground state.", "Learned potentials relaxed some other structures of this formula and put them higher, and DFT didn't calculate them, so one may still be lower.", "In its magnetic order, a distortion strains the crystal by up to 2.2%, which is averaged out in the structure that is given."]}, "run_times": {"this_property": ["r²SCAN single point with independent-particle optics (8 atoms, 864 k-points, 171 bands, k·p interpolation between the k-points, spin-polarised): 4.8 min on 16 vCPUs (Intel Xeon)."]}}